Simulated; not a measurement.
{"material": "amorphous SiO₂/largely crystalline HfO₂ with an oxide layer of 50% Al and 50% Bi", "family": "dipole layers between amorphous silica and largely crystalline hafnia", "design": {"dopant": "Bi", "codopant": "Al", "share": 50}, "added_cations_1e14_per_cm2": {"Al": 3.63, "Bi": 3.63}, "method": "Learned potentials made this structure. NEP89 quenched the two films, and PET-MAD relaxed them, and then, with every mass set to 25 u, melted the middle of the stack at 5000 K, held it at 3200 K for 4.5 ps, cooled it to 1400 K in 9 ps and then to 100 K, and relaxed it. r²SCAN at 500 eV (PAW, Γ point, dipole correction) then relaxed it for up to 12 steps, towards 0.12 eV/Å. Atoms tagged 0 stayed where the potentials put them, and those tagged 2 moved as one body. The undoped stacks' and crystalline oxides' values were calculated beforehand in the DFT code, with the same PAW files. A threshold shift is the vacuum step of a blank, which is the same stack with a layer of HfO₂, less this stack's.", "check_against_measurements": "This method missed its check: for six elements, differences between mean shifts were 0.32 V off, where 0.25 was allowed and predicting no change gives 0.44. That supports a large change's direction, and not its size. The other quantities are unchecked. Measured with Al alone, in other stacks: +40 mV for each 10¹⁴/cm² (Suarez-Segovia et al., IEEE Electron Device Letters), and +0.12 V for 0.56 nm of its oxide (Zheng et al., IEEE Transactions on Electron Devices, 2022). No measured shift was compared for Bi.", "limits": "There is no silicon channel, gate metal or fixed charge, and the layer was put at the interface by hand. The potentials have no explicit long-range electrostatics. PET-MAD's energies favour large dipoles more than r²SCAN's do, so it probably exaggerates differences between layers. The slab's free faces can set its gap. The melt's height is fixed by an assumed volume for each oxide, which the added thickness mostly repeats.", "note": "This is one small glass. Its step scatters from glass to glass by 0.6 to 1.2 V, depending on the layer, so only the mean of many is a prediction. A state's shares are as the DFT code divides it among the atoms, and another division would give other shares.", "zero_of_the_shifts": "The blank only adds HfO₂ to HfO₂, which should shift nothing, yet its vacuum step lies 0.26 ± 0.05 V from that of the stack with no layer, for an unknown cause. So the zero of these shifts is unsure by about that much, and those from the blank were mostly more negative than the measured ones.", "threshold_shift_of_all_cells_V": {"mean": -0.333, "standard_error": 0.073, "cells": 126, "mean_from_the_stack_with_no_layer": -0.07}, "r2SCAN": {"vacuum_step_hafnia_less_silica_eV": -0.022, "slab_gap_eV": 2.558, "highest_filled_state_shares": {"O": 0.92, "Si": 0.0, "Hf": 0.04, "Bi": 0.03, "Al": 0.01}, "lowest_empty_state_shares": {"O": 0.43, "Si": 0.16, "Hf": 0.0, "Bi": 0.4, "Al": 0.0}, "threshold_shift_V": -1.769, "largest_force_left_eV_per_angstrom": 0.753, "dopants": {"Al": {"effective_coordination_number": 4.38, "oxygen_bond_angstrom": 1.812, "share_of_its_oxygens_on_Si": 0.62, "share_of_its_oxygens_on_Hf": 0.38}, "Bi": {"effective_coordination_number": 4.49, "oxygen_bond_angstrom": 2.262, "share_of_its_oxygens_on_Si": 0.33, "share_of_its_oxygens_on_Hf": 0.72}}, "Si_O_Si_bridges": 40, "oxygens_on_one_Si": 15, "O_O_bonds": 0}, "structure_from_the_learned_potentials": {"cell_angstrom": [10.5, 10.5, 29.0], "elements": "O O Si O Si O Si O O O O Si O Si O O Si O O O O O O Si O O O O Si O O O Si Si Si O O Si O O Si O Si O O Si Si O O Si O Si Si O Si Si O O O O O O O O O O O Si O O Si Si Hf O O Hf O Hf Hf O O O O O O Hf O Hf O O O O O Hf Hf O Hf Hf O O Hf Hf O O Hf Hf Hf O O Hf O Hf O O O O O O Hf Hf O O O Hf O Hf O O O O O O O O O O O O Hf O O O Hf Hf Bi Bi O O O O Bi O Al Al O O Al O O O O Al Bi O", "tags": "11100011000100101010111111001111011110100100110001010000101110011011010122222211221222221121222212211121121121211122221212121121112111112112112111111111111111111111", "positions_angstrom": [[6.76, 3.991, 10.616], [4.156, 4.96, 12.006], [0.922, 7.519, 11.236], [10.055, 2.446, 8.936], [4.059, 4.326, 5.986], [10.076, 6.903, 7.778], [3.432, 6.369, 12.4], [7.208, 1.253, 12.008], [9.13, 8.247, 5.899], [6.52, 6.773, 7.741], [8.006, 0.011, 5.831], [4.582, 8.875, 10.808], [5.602, 4.932, 5.92], [1.937, 6.441, 5.678], [1.36, 7.344, 9.691], [5.473, 0.71, 6.569], [4.983, 6.53, 14.945], [7.048, 4.171, 7.973], [7.615, 6.985, 12.661], [9.766, 10.467, 7.684], [8.894, 0.477, 10.149], [2.002, 2.652, 13.093], [3.299, 9.769, 10.374], [2.084, 10.335, 11.312], [4.841, 2.905, 9.052], [4.134, 7.6, 11.666], [3.003, 5.303, 5.14], [2.064, 6.485, 7.304], [8.674, 0.47, 11.764], [4.724, 1.772, 12.883], [2.078, 3.262, 9.297], [3.662, 6.612, 13.992], [3.913, 1.186, 6.413], [8.417, 7.833, 11.552], [6.249, 3.608, 9.216], [5.473, 9.839, 11.752], [1.846, 6.499, 12.108], [9.46, 9.825, 6.194], [8.273, 8.546, 15.164], [7.665, 1.368, 8.026], [1.809, 9.397, 5.936], [7.865, 7.728, 9.977], [6.841, 5.403, 6.918], [6.835, 9.361, 7.945], [8.472, 9.378, 12.05], [0.794, 2.541, 10.046], [6.793, 7.977, 8.8], [0.389, 10.054, 5.41], [3.007, 0.001, 5.703], [3.105, 1.603, 13.533], [3.948, 2.685, 5.694], [3.322, 2.984, 8.361], [1.074, 7.456, 8.139], [0.328, 6.162, 5.373], [9.141, 1.09, 8.7], [9.542, 6.713, 6.251], [2.448, 3.958, 17.036], [3.537, 4.511, 7.467], [2.696, 0.191, 12.794], [6.351, 0.094, 14.169], [1.095, 9.087, 11.6], [3.166, 1.264, 7.858], [1.465, 8.93, 7.498], [0.244, 3.416, 11.235], [5.366, 8.234, 9.564], [2.218, 7.992, 5.174], [9.825, 1.183, 12.589], [5.916, 0.547, 12.72], [8.254, 5.712, 6.138], [1.375, 1.061, 10.512], [6.946, 0.243, 7.075], [9.884, 3.169, 15.662], [9.799, 8.771, 23.422], [2.795, 2.274, 21.854], [8.044, 4.678, 23.849], [8.048, 0.864, 22.334], [9.793, 2.276, 21.851], [4.546, 0.864, 22.337], [8.067, 4.905, 17.34], [1.01, 3.626, 19.349], [2.796, 7.521, 21.837], [1.047, 9.916, 23.854], [7.662, 0.188, 16.508], [8.05, 9.92, 23.855], [9.797, 4.994, 22.034], [6.298, 8.772, 23.426], [6.296, 10.248, 22.045], [1.049, 6.109, 22.317], [8.408, 6.156, 15.715], [0.747, 9.397, 16.318], [4.544, 9.919, 23.86], [9.606, 6.412, 18.069], [9.802, 7.522, 21.834], [2.798, 3.527, 23.435], [6.296, 3.53, 23.43], [8.045, 2.234, 23.806], [2.747, 2.351, 19.679], [9.795, 3.528, 23.433], [9.798, 10.248, 22.039], [6.158, 3.974, 17.415], [4.653, 10.196, 18.4], [9.712, 7.763, 16.421], [4.548, 2.232, 23.81], [8.537, 3.754, 19.012], [6.413, 7.644, 19.744], [1.047, 0.863, 22.333], [9.876, 2.428, 19.745], [0.971, 6.38, 20.133], [1.047, 7.473, 23.793], [2.731, 7.732, 19.732], [1.047, 4.672, 23.851], [1.134, 5.195, 17.941], [5.923, 7.869, 14.91], [8.276, 3.052, 16.121], [6.297, 4.995, 22.029], [8.05, 7.479, 23.788], [6.292, 2.274, 21.85], [2.799, 4.992, 22.037], [4.695, 5.347, 18.174], [8.048, 6.112, 22.315], [2.476, 1.264, 17.879], [4.548, 4.676, 23.851], [8.072, 6.416, 20.289], [2.797, 8.77, 23.425], [1.074, 1.112, 20.189], [9.69, 7.62, 19.76], [1.043, 2.229, 23.807], [4.702, 6.276, 20.101], [6.396, 9.12, 18.313], [8.107, 8.957, 20.088], [6.299, 7.525, 21.836], [2.86, 9.088, 17.977], [1.05, 6.801, 16.329], [0.978, 8.894, 19.657], [8.079, 1.264, 20.196], [6.553, 6.293, 18.187], [4.551, 7.478, 23.788], [6.084, 5.478, 14.357], [7.995, 10.403, 18.589], [2.797, 10.246, 22.041], [2.818, 6.317, 18.335], [4.166, 3.697, 19.295], [4.548, 6.111, 22.316], [0.896, 10.275, 18.188], [6.355, 1.837, 16.142], [2.545, 8.282, 15.974], [9.922, 3.562, 14.108], [5.071, 10.128, 16.415], [9.8, 1.032, 18.297], [9.888, 7.158, 11.463], [6.401, 2.961, 19.663], [4.277, 1.028, 20.078], [6.633, 9.49, 15.552], [2.204, 2.332, 16.386], [4.509, 8.77, 19.875], [10.162, 4.367, 16.758], [7.527, 7.042, 14.428], [9.476, 8.977, 18.021], [3.28, 1.674, 15.133], [0.525, 2.054, 15.949], [6.219, 1.286, 18.304], [0.239, 2.706, 12.837], [5.894, 4.035, 12.672], [4.378, 6.316, 16.387]]}, "structure_after_r2SCAN": {"cell_angstrom": [10.5, 10.5, 29.0], "elements": "O O Si O Si O Si O O O O Si O Si O O Si O O O O O O Si O O O O Si O O O Si Si Si O O Si O O Si O Si O O Si Si O O Si O Si Si O Si Si O O O O O O O O O O O Si O O Si Si Hf O O Hf O Hf Hf O O O O O O Hf O Hf O O O O O Hf Hf O Hf Hf O O Hf Hf O O Hf Hf Hf O O Hf O Hf O O O O O O Hf Hf O O O Hf O Hf O O O O O O O O O O O O Hf O O O Hf Hf Bi Bi O O O O Bi O Al Al O O Al O O O O Al Bi O", "tags": "11100011000100101010111111001111011110100100110001010000101110011011010122222211221222221121222212211121121121211122221212121121112111112112112111111111111111111111", "positions_angstrom": [[7.016, 3.346, 10.489], [4.256, 4.956, 11.601], [0.904, 7.46, 11.22], [10.055, 2.446, 8.936], [4.059, 4.326, 5.986], [10.076, 6.903, 7.778], [3.493, 6.261, 12.213], [7.286, 1.094, 12.261], [9.13, 8.247, 5.899], [6.52, 6.773, 7.741], [8.006, 0.011, 5.831], [4.561, 8.83, 10.745], [5.602, 4.932, 5.92], [1.937, 6.441, 5.678], [1.342, 7.345, 9.674], [5.473, 0.71, 6.569], [4.909, 6.01, 14.818], [7.048, 4.171, 7.973], [7.561, 6.843, 12.582], [9.766, 10.467, 7.684], [8.815, 0.482, 10.145], [2.084, 2.562, 13.07], [3.228, 9.636, 10.293], [2.049, 10.25, 11.246], [4.909, 2.813, 8.94], [4.192, 7.631, 11.745], [3.003, 5.303, 5.14], [2.064, 6.485, 7.304], [8.717, 0.371, 11.79], [4.762, 1.599, 12.952], [2.115, 3.226, 9.304], [3.647, 6.21, 13.819], [3.913, 1.186, 6.413], [8.408, 7.73, 11.546], [6.446, 3.21, 9.074], [5.499, 9.91, 11.484], [1.9, 6.434, 11.977], [9.46, 9.825, 6.194], [8.123, 8.107, 15.115], [7.665, 1.368, 8.026], [1.809, 9.397, 5.936], [7.872, 7.718, 9.959], [6.841, 5.403, 6.918], [6.835, 9.361, 7.945], [8.516, 9.274, 12.028], [0.822, 2.496, 10.034], [6.793, 7.977, 8.8], [0.389, 10.054, 5.41], [3.007, 0.001, 5.703], [3.116, 1.443, 13.529], [3.948, 2.685, 5.694], [3.36, 2.979, 8.356], [1.074, 7.456, 8.139], [0.328, 6.162, 5.373], [9.141, 1.09, 8.7], [9.542, 6.713, 6.251], [2.339, 3.513, 17.136], [3.537, 4.511, 7.467], [2.708, 0.096, 12.696], [6.123, -0.428, 14.075], [1.037, 9.031, 11.585], [3.166, 1.264, 7.858], [1.465, 8.93, 7.498], [0.299, 3.34, 11.252], [5.333, 8.162, 9.51], [2.218, 7.992, 5.174], [9.949, 1.042, 12.525], [5.916, 0.338, 12.723], [8.254, 5.712, 6.138], [1.366, 0.981, 10.424], [6.946, 0.243, 7.075], [9.761, 2.784, 15.59], [9.574, 8.186, 23.326], [2.57, 1.689, 21.757], [7.819, 4.093, 23.753], [7.823, 0.279, 22.238], [9.569, 1.691, 21.754], [4.321, 0.279, 22.241], [7.877, 4.396, 17.271], [0.807, 3.082, 19.317], [2.571, 6.937, 21.741], [0.822, 9.331, 23.758], [7.481, -0.272, 16.43], [7.825, 9.335, 23.759], [9.573, 4.409, 21.938], [6.073, 8.188, 23.33], [6.071, 9.664, 21.949], [0.824, 5.524, 22.221], [8.224, 5.683, 15.656], [0.645, 8.773, 16.286], [4.319, 9.334, 23.764], [9.358, 5.93, 18.008], [9.577, 6.937, 21.738], [2.573, 2.942, 23.339], [6.072, 2.945, 23.334], [7.82, 1.649, 23.71], [2.527, 1.818, 19.606], [9.571, 2.943, 23.336], [9.574, 9.663, 21.942], [5.981, 3.384, 17.361], [4.493, 9.698, 18.342], [9.523, 7.268, 16.354], [4.324, 1.647, 23.714], [8.357, 3.207, 18.916], [6.188, 7.085, 19.639], [0.822, 0.278, 22.236], [9.68, 1.874, 19.65], [0.822, 5.786, 19.953], [0.822, 6.888, 23.697], [2.59, 7.242, 19.666], [0.823, 4.087, 23.754], [0.917, 4.729, 17.976], [5.779, 7.374, 14.991], [8.136, 2.623, 15.959], [6.072, 4.41, 21.933], [7.825, 6.895, 23.692], [6.068, 1.69, 21.754], [2.574, 4.407, 21.94], [4.42, 4.735, 18.058], [7.823, 5.528, 22.219], [2.251, 0.792, 17.796], [4.324, 4.091, 23.755], [7.848, 5.858, 20.189], [2.572, 8.185, 23.329], [0.864, 0.53, 20.086], [9.455, 7.115, 19.684], [0.818, 1.644, 23.711], [4.374, 5.744, 19.979], [6.209, 8.563, 18.182], [7.875, 8.407, 19.987], [6.074, 6.94, 21.74], [2.675, 8.674, 18.004], [0.766, 6.167, 16.23], [0.769, 8.325, 19.603], [7.897, 0.701, 20.101], [6.27, 5.714, 18.107], [4.326, 6.894, 23.692], [6.097, 5.13, 14.098], [7.806, 9.881, 18.484], [2.572, 9.662, 21.945], [2.649, 6.018, 18.04], [3.98, 3.148, 19.268], [4.323, 5.526, 22.22], [0.714, 9.736, 18.142], [6.158, 1.382, 16.089], [2.393, 7.513, 16.119], [9.918, 3.362, 14.1], [4.888, 9.712, 16.352], [9.616, 0.522, 18.172], [9.884, 7.05, 11.466], [6.225, 2.446, 19.603], [4.049, 0.477, 19.99], [6.437, 9.036, 15.509], [2.054, 1.927, 16.376], [4.364, 8.253, 19.825], [9.989, 3.858, 16.816], [7.401, 6.623, 14.349], [9.308, 8.486, 17.956], [3.224, 1.427, 15.13], [0.415, 1.666, 15.813], [6.035, 0.768, 18.252], [0.307, 2.586, 12.834], [5.83, 3.789, 12.374], [4.287, 5.407, 16.133]]}, "run_times": ["melt and quench of 2 cells with the learned potential PET-MAD, 64 runs (164 atoms): 3,528 to 5,524 s each on 4 vCPUs (AMD EPYC).", "r²SCAN relaxation, 128 runs (164 atoms): 132 to 892 s each on 16 vCPUs (AMD EPYC, Intel Xeon).", "HSE06 single point, 4 runs (164 atoms): 434 to 742 s each on 16 vCPUs (AMD EPYC, Intel Xeon)."]}